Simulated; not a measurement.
{"formula": "MgCo5MnO12", "space_group": "P1", "property": "one free layer's structure and bands, and the energy to peel it off the crystal", "method": {"name": "r²SCAN+U+rVV10 (U = 2.3 eV on Co and 1.7 eV on Mn), with HSE06 for the gap that is marked so", "program": "dft", "known_error": "Layers with moments or a Hubbard U are all but untested against measurement, and in our tests of r²SCAN+rVV10 on others its exfoliation energies lay within the wide scatter of measurements for three crystals and 35% under the one measurement for a fourth, the gaps of 11 monolayers were on average a fifth narrower than tunnelling spectra give on a substrate (which itself narrows them), and the ionisation energies of three dichalcogenides were within 0.15 eV of the usual values on a substrate, so that with the narrow gaps their affinities came out 0.4 to 0.6 eV too large, while wide-gap BN's ionisation energy was 1.5 eV too small. Those tests were all without HSE06."}, "notes": ["The layer is polar, so its ionisation energies and affinities are for its lower face and then its upper one, by the heights in its structure.", "The layer's gap and levels depend on the Hubbard U, and on the program: in our tests on three such layers, two programs' gaps differed by 0.03 to 0.5 eV.", "The layer's values leave out spin–orbit coupling.", "The free layer keeps the order of spins that it has within the crystal, and no other was tried.", "The shortest contact between the crystal's layers is O–O.", "The layer was relaxed with about 14 Å of vacuum between its images, keeping its symmetry, and wasn't tested for distortions or unstable vibrations. Its cell is converged to about 0.3% by its stress, with any steps made between relaxations in fixed cells.", "The space group and the ground state are the bulk crystal's, as are the sizes of the errors in the later notes, though their warnings about the method hold for the layer too.", "The remaining notes are on the crystal's structure and ground state.", "In our tests on oxides, the gap in r²SCAN with a U missed measured ones by 0.5 eV on average, and was about as often too wide as too narrow.", "r²SCAN+U+rVV10 can choose the wrong magnetic order, or give one to a crystal that really has none."], "caution": "The crystal's structure or ground state is in some doubt; see the notes after the results.", "values": {"exfoliation_energy_meV_per_Å2": 25.2, "exfoliation_energy_meV_per_atom": 27, "layer_band_gap_eV": 1.42, "layer_band_gap_hse06_eV": 2.51, "layer_ionisation_energy_eV": [8.46, 8.68], "layer_electron_affinity_eV": [7.04, 7.26], "layer_step_in_vacuum_level_eV": 0.22, "layer_magnetic_order": "ferrimagnetic", "layer_net_moment_μB_per_formula_unit": 2.0, "layer_thickness_between_outermost_nuclei_Å": 6.74, "layer_strain_when_freed_percent": 0.0, "layer_spacing_in_the_crystal_Å": 9.22, "shortest_contact_between_layers_Å": 2.95}, "structure": {"free_layer": {"layer_group_in_its_standard_setting": "p1", "cell": {"a": 4.843, "b": 4.846, "gamma": 119.98}, "columns": ["element", "x", "y", "height_Å", "moment_within_its_sphere_μB"], "atoms": [["Mg", 0.0095, 0.0069, -0.039, 0.0], ["Co", 0.0061, 0.342, -2.467, 1.01], ["Co", 0.671, 0.6719, -2.467, -1.01], ["Co", 0.3402, 0.0069, -2.438, 0.0], ["Co", 0.6755, 0.3403, 2.378, -0.03], ["Co", 0.0088, 0.007, 2.558, 0.91], ["Mn", 0.3422, 0.6736, 2.405, -2.61], ["O", 0.0034, 0.0069, -3.371, 0.0], ["O", 0.339, 0.6707, -3.365, -0.01], ["O", 0.6752, 0.3431, -3.365, 0.01], ["O", 0.0017, 0.68, -1.443, 0.01], ["O", 0.3286, 0.3339, -1.443, -0.01], ["O", 0.6852, 0.0069, -1.44, 0.0], ["O", 0.3238, 0.0056, 1.412, -0.03], ["O", 0.6928, 0.6922, 1.413, -0.03], ["O", 0.0102, 0.323, 1.414, -0.02], ["O", 0.0088, 0.6671, 3.371, 0.04], ["O", 0.3486, 0.3469, 3.371, 0.04], ["O", 0.6689, 0.007, 3.371, 0.04]], "relaxed_in": "r²SCAN+U+rVV10 (U = 2.3 eV on Co and 1.7 eV on Mn)"}, "bulk_crystal": {"cell": {"a": 4.843, "b": 4.846, "c": 9.36, "alpha": 80.11, "beta": 85.14, "gamma": 60.02}, "sites": [["Mg", "1a", 0.0104, -0.008, -0.0014], ["Co", "1a", 0.0078, 0.5695, 0.261], ["Co", "1a", 0.0089, 0.0859, 0.7169], ["Co", "1a", 0.342, 0.9056, 0.2578], ["Co", "1a", 0.6727, 0.2396, 0.261], ["Co", "1a", 0.6756, 0.7461, 0.7362], ["Mn", "1a", 0.3423, 0.4138, 0.7335], ["O", "1a", 0.0031, 0.2687, 0.1498], ["O", "1a", 0.0106, 0.7285, 0.8408], ["O", "1a", 0.0086, 0.455, 0.6289], ["O", "1a", 0.0055, 0.8721, 0.3587], ["O", "1a", 0.3301, 0.6146, 0.1498], ["O", "1a", 0.3409, 0.2084, 0.3581], ["O", "1a", 0.3243, 0.0458, 0.8409], ["O", "1a", 0.3484, 0.7755, 0.6286], ["O", "1a", 0.6773, 0.5359, 0.3581], ["O", "1a", 0.6688, 0.1153, 0.6289], ["O", "1a", 0.6865, 0.9417, 0.1495], ["O", "1a", 0.6931, 0.3595, 0.8408]], "relaxed_in": "r²SCAN+U+rVV10 (U = 2.3 eV on Co and 1.7 eV on Mn)", "starting_structure": "a calculated one from the Materials Project"}}, "ground_state": {"method": "r²SCAN+U+rVV10", "program": "dft", "energy_above_hull_meV_per_atom": 130, "magnetic_order": "ferrimagnetic", "kind_of_order_is_decided_in_this_method": false}, "notes_on_the_results": {"notes": ["Whether the layer's gap is direct is left open, since its cell is nearly 3 copies of a smaller one.", "In HSE06, by the DFT code, at the same positions and without spin–orbit coupling or a dipole correction, the layer's gap is 2.51 eV. The crystal's gap in HSE06 is 2.44 eV.", "Its electrons with a Hubbard U keep the orbitals that they fill in the crystal.", "The remaining notes are on the crystal's structure and ground state.", "The magnetic order is undecided, since the lowest states are too close to rank with confidence."]}, "run_times": {"this_property": ["r²SCAN+U+rVV10 single point, 9 runs (19 atoms, spin-polarised): from 13 s (25 k-points, cell with vacuum) to 37 s (75 k-points) on 16 vCPUs, summing to 3.2 min.", "r²SCAN+U+rVV10 relaxation in a fixed cell, 4 runs (19 atoms, 25 k-points, spin-polarised, cell with vacuum): from 20 s to 26 s (both of those: 5 steps) on 16 vCPUs (AMD EPYC), summing to 88 s.", "r²SCAN+U+rVV10 single point with band energies, 2 runs (19 atoms, 25 k-points, spin-polarised, cell with vacuum): 31 s (bands at 60 k-points) and 54 s (bands at 112 k-points) on 16 vCPUs (AMD EPYC).", "HSE06 single point with band energies, 2 runs (19 atoms, spin-polarised): 72 s (50 k-points, bands at 5 k-points) and 2.5 min (25 k-points, bands at 6 k-points, cell with vacuum) on 16 vCPUs (AMD EPYC).", "Together these used 2.6 vCPU-hours."]}}